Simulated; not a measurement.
{"material": "amorphous Si₀.₆Mg₀.₄O₁.₁₆N₀.₂₉ on monolayer MoS₂", "family": "amorphous insulators on monolayer channels", "design": {"channel": "MoS2", "host": "Si", "guest": "Mg", "share": 0.4, "nitrogen": 0.2}, "what": "one periodic stack of amorphous Si₀.₆Mg₀.₄O₁.₁₆N₀.₂₉ and monolayer MoS₂, with two interfaces", "formula": "Mg22Mo12H8N16O68S24Si33", "method": "A stack is periodic, with one perfect trigonal prismatic sheet of 12 formula units between the two faces of a film of the insulator. The film was melted and quenched alone by the learned potential PET-MAD, with every mass set to 25 u, and four hydrogens on each face, which extra anions balance (two H₂O in an oxide). Restraints kept it within 21 Å, the anions apart, and each hydrogen on an anion near its face. That potential, with D3's dispersion, laid the sheet on the film and set the stack's height. Then r²SCAN+rVV10 relaxed its atoms for up to about eight steps at Γ, and r²SCAN at one other k-point lined up the sheet and the film's middle by the potentials at their atoms. The insulator's edges are medians over 6 cells of the glass alone, which PET-MAD quenched and r²SCAN relaxed. They are from PBE0 with 1/ε∞ of exact exchange, in one snapshot of PET-MAD's zero-point and 300 K vibrations. The sheet is cut from the 2H crystal, as r²SCAN+rVV10 relaxes that. Its edges are the free sheet's in HSE06, each moved as spin–orbit coupling moves r²SCAN's. The code is our DFT code, but for the crystal, the spin–orbit shifts and the glass's ε∞, which are VASP's.", "check_against_measurements": {"summary": "This method failed its check, against 20 barriers for holes by photoemission on MoS₂ and WS₂ of one or more layers. A change of insulator was 1.31 eV off (root mean square), where 0.5 was allowed and predicting no change gives 1.28. The values were 1.0 eV off, and the worst, one each of TiO₂ and ZnO, 2.5 eV. Three changes of channel on silica were 0.95 eV off, against 0.57. Six conduction edges by internal photoemission were from 0.4 eV too low to 1.4 eV too high. These figures are from before hydrogen was tethered to the anions in the melt. The channel's gap, which the barrier for electrons subtracts, is unchecked, as are the density, the permittivity and the bonds.", "properties": {}}, "caveats": ["The barriers rest on the dipoles of the film's faces, which the potential and the assumed amount of hydrogen set, and the standard errors leave that out. The potential feels no long-range field, and nothing keeps a film unpolarised. So a stack's barriers are for the film's middle, between faces whose own can differ by 2 eV. An insulator that is grown on a sheet may meet it quite differently, and its screening of the sheet's gap isn't included.", "A stack has a gap if r²SCAN gives it over 0.3 eV at its one k-point. The others are averaged in, and the mean is unsound if they are the majority.", "By our own rule, a cell is partly crystallised if its cations' strongest Bragg peak is over half a perfect crystal's. Glassy ones have 0.15 to 0.4 of it, and some lie between.", "The hybrid's gaps of these glasses can miss those of real films by about 2 eV either way. Silica's is 9.9 eV against a measured 8.9 (Afanas'ev and Stesmans, 2000).", "The quick quench leaves defects in some films, such as molecules of water, or silicon with under four anions."], "against_photoemission": "This very pair wasn't compared. In the check's SiO₂ on monolayer MoS₂, the insulator's conduction edge over the channel's valence edge is 1.41 eV above one group's measured value. In the check's SiO₂ on multilayer MoS₂, the insulator's conduction edge over the channel's valence edge is 0.97 eV above one group's measured value. Nitrogen moves the valence edge, and this design may miss by another amount.", "this_stack": {"electron_barrier_ev": 2.368, "hole_barrier_ev": 2.013, "r2scan_gap_at_one_k_point_ev": 1.603}, "mean_of_all_stacks": {"electron_barrier_ev": 2.401, "hole_barrier_ev": 1.954, "percent_with_a_gap": 93.75}, "partly_crystallised": false, "strongest_bragg_peak_of_the_cations": 0.238, "closest_pair_across_without_hydrogen": {"atoms": "S–O", "angstrom": 3.13}, "hydrogens_on_no_anion": 0, "oxygens_with_two_or_more_hydrogens": 0, "silicons_with_under_four_anions": 0, "quench_ps": 14.7, "structure_from_learned_potential": {"lattice_angstrom": [[11.0, 0.0, 0.0], [-5.5, 9.526, 0.0], [0.0, 0.0, 27.943]], "sites_fractional": [["Mo", 0.1613, 0.6601, 0.0553], ["S", 0.8293, 0.328, 0.0008], ["S", 0.8282, 0.3273, 0.1111], ["Mo", 0.3285, 0.9933, 0.0552], ["S", 0.9952, 0.6599, 0.9998], ["S", 0.9954, 0.6608, 0.1111], ["Mo", 0.1604, 0.1582, 0.0548], ["S", 0.8283, 0.8256, 0.9995], ["S", 0.8278, 0.826, 0.1107], ["Mo", 0.3287, 0.4933, 0.0549], ["S", 0.9938, 0.1597, 0.9995], ["S", 0.9933, 0.1583, 0.1105], ["Mo", 0.4945, 0.826, 0.0549], ["S", 0.1613, 0.4935, 0.9997], ["S", 0.1623, 0.4938, 0.1109], ["Mo", 0.4961, 0.3261, 0.0546], ["S", 0.1613, 0.9921, 0.9995], ["S", 0.1615, 0.9932, 0.1107], ["Mo", 0.6615, 0.6588, 0.055], ["S", 0.3281, 0.3259, 0.9992], ["S", 0.3282, 0.3246, 0.1095], ["Mo", 0.8266, 0.9917, 0.055], ["S", 0.4953, 0.6595, 0.9993], ["S", 0.4956, 0.6603, 0.1104], ["Mo", 0.6609, 0.1591, 0.0555], ["S", 0.3277, 0.8263, 0.9996], ["S", 0.3283, 0.8266, 0.1105], ["Mo", 0.8286, 0.4944, 0.0556], ["S", 0.4952, 0.1591, 0.9994], ["S", 0.4948, 0.1605, 0.1107], ["Mo", 0.995, 0.826, 0.0553], ["S", 0.6627, 0.4931, 0.9994], ["S", 0.6608, 0.4928, 0.1107], ["Mo", 0.995, 0.3267, 0.0556], ["S", 0.6608, 0.9927, 0.9995], ["S", 0.6602, 0.9917, 0.1108], ["O", 0.3986, 0.3282, 0.4971], ["N", 0.8308, 0.0941, 0.4142], ["Mg", 0.4844, 0.5232, 0.7361], ["Mg", 0.348, 0.6584, 0.7833], ["O", 0.5722, 0.2846, 0.7467], ["Mg", 0.1836, 0.2229, 0.3957], ["O", 0.0428, 0.6343, 0.5169], ["Si", 0.954, 0.378, 0.7105], ["O", 0.4817, 0.079, 0.6565], ["O", 0.7912, 0.7275, 0.6354], ["Si", 0.4833, 0.0127, 0.4651], ["Mg", 0.1164, 0.5755, 0.5669], ["Si", 0.9208, 0.7265, 0.7734], ["O", 0.9915, 0.3926, 0.4299], ["Mg", 0.9622, 0.2668, 0.2242], ["Si", 0.7666, 0.6914, 0.6901], ["O", 0.5379, 0.9912, 0.5776], ["O", 0.6823, 0.7652, 0.7205], ["O", 0.4375, 0.8677, 0.789], ["O", 0.9051, 0.3939, 0.8438], ["N", 0.6301, 0.6605, 0.2837], ["Si", 0.6795, 0.577, 0.3284], ["O", 0.3434, 0.2525, 0.2668], ["O", 0.3478, 0.3358, 0.3554], ["O", 0.1195, 0.2402, 0.2165], ["Mg", 0.3203, 0.7533, 0.3741], ["Si", 0.1605, 0.4869, 0.417], ["Si", 0.3449, 0.169, 0.4828], ["O", 0.2423, 0.6449, 0.4383], ["N", 0.7643, 0.8976, 0.3432], ["O", 0.8409, 0.6071, 0.3304], ["O", 0.2157, 0.0565, 0.5171], ["Si", 0.8061, 0.2182, 0.8471], ["Mg", 0.5973, 0.1236, 0.3525], ["Mg", 0.2857, 0.0041, 0.6699], ["O", 0.0863, 0.8445, 0.7858], ["O", 0.737, 0.2031, 0.6279], ["O", 0.1985, 0.8676, 0.3771], ["Mg", 0.8025, 0.3897, 0.31], ["O", 0.6281, 0.015, 0.4842], ["O", 0.0627, 0.5268, 0.6888], ["O", 0.2119, 0.8077, 0.6943], ["O", 0.4858, 0.1546, 0.4861], ["Si", 0.602, 0.9828, 0.779], ["O", 0.2867, 0.1178, 0.4268], ["Si", 0.9057, 0.6381, 0.495], ["O", 0.2269, 0.3937, 0.4384], ["N", 0.4615, 0.0018, 0.4054], ["O", 0.5026, 0.6768, 0.6309], ["O", 0.0418, 0.6607, 0.6162], ["O", 0.6991, 0.9165, 0.797], ["O", 0.893, 0.7552, 0.5324], ["O", 0.0004, 0.3781, 0.7644], ["N", 0.4954, 0.7594, 0.3437], ["Si", 0.1406, 0.6737, 0.6602], ["Mg", 0.2604, 0.8485, 0.7649], ["O", 0.0623, 0.0762, 0.7491], ["Mg", 0.6339, 0.8708, 0.6728], ["O", 0.4443, 0.6503, 0.5356], ["Si", 0.401, 0.2269, 0.7364], ["Si", 0.6451, 0.0714, 0.2429], ["O", 0.127, 0.0555, 0.835], ["O", 0.3712, 0.6121, 0.7127], ["Mg", 0.3914, 0.5349, 0.341], ["Si", 0.6264, 0.7643, 0.3813], ["Si", 0.0964, 0.3917, 0.3175], ["Mg", 0.9696, 0.7852, 0.6059], ["O", 0.1541, 0.6268, 0.7992], ["O", 0.2606, 0.6546, 0.6296], ["Si", 0.7363, 0.9777, 0.4561], ["O", 0.6897, 0.7982, 0.5609], ["O", 0.0269, 0.0108, 0.38], ["Mg", 0.3262, 0.4648, 0.5001], ["O", 0.6346, 0.9183, 0.2586], ["Si", 0.2657, 0.3331, 0.2418], ["Mg", 0.4919, 0.8488, 0.5332], ["O", 0.7762, 0.1496, 0.2078], ["Si", 0.8447, 0.8727, 0.5375], ["O", 0.3592, 0.8792, 0.4928], ["N", 0.6597, 0.5236, 0.708], ["N", 0.1857, 0.5226, 0.3575], ["Si", 0.3412, 0.5792, 0.6561], ["O", 0.6209, 0.9973, 0.7214], ["O", 0.7965, 0.9986, 0.6397], ["Si", 0.5502, 0.6482, 0.5762], ["N", 0.0019, 0.2337, 0.352], ["O", 0.5412, 0.4984, 0.5778], ["Si", 0.568, 0.1261, 0.6063], ["O", 0.2361, 0.4143, 0.2866], ["O", 0.683, 0.1395, 0.8026], ["Si", 0.9046, 0.0455, 0.366], ["O", 0.9892, 0.2418, 0.598], ["Si", 0.1494, 0.0562, 0.5694], ["O", 0.761, 0.4983, 0.498], ["Si", 0.4215, 0.2823, 0.3184], ["O", 0.7958, 0.3575, 0.7082], ["Mg", 0.591, 0.3849, 0.5301], ["O", 0.8415, 0.9611, 0.4925], ["Si", 0.1513, 0.0198, 0.7785], ["Mg", 0.1768, 0.2515, 0.7074], ["Si", 0.9923, 0.4964, 0.7997], ["O", 0.9203, 0.755, 0.7152], ["Mg", 0.1699, 0.7552, 0.4663], ["N", 0.8281, 0.7802, 0.8047], ["Si", 0.8945, 0.2624, 0.3945], ["N", 0.6154, 0.6084, 0.3785], ["O", 0.98, 0.3913, 0.2813], ["O", 0.5403, 0.2486, 0.5846], ["N", 0.8741, 0.5479, 0.7757], ["O", 0.9474, 0.2428, 0.6855], ["Mg", 0.4286, 0.3262, 0.6194], ["O", 0.6674, 0.1734, 0.2887], ["N", 0.4804, 0.0177, 0.2217], ["O", 0.2209, 0.2231, 0.5831], ["O", 0.1849, 0.4396, 0.552], ["O", 0.5927, 0.3987, 0.3144], ["Mg", 0.9808, 0.7884, 0.3787], ["O", 0.4024, 0.1324, 0.3404], ["Si", 0.1598, 0.3325, 0.5952], ["Mg", 0.6315, 0.167, 0.7012], ["O", 0.1684, 0.9662, 0.6108], ["Si", 0.327, 0.0253, 0.3871], ["O", 0.9051, 0.1523, 0.8463], ["N", 0.2551, 0.404, 0.6463], ["O", 0.3893, 0.4643, 0.2117], ["O", 0.9755, 0.7236, 0.4452], ["O", 0.9787, 0.986, 0.5689], ["O", 0.6316, 0.8217, 0.4355], ["Si", 0.7268, 0.4408, 0.7384], ["O", 0.3477, 0.3326, 0.755], ["Mg", 0.9151, 0.0105, 0.813], ["N", 0.7025, 0.1988, 0.8948], ["Si", 0.6291, 0.8157, 0.3], ["O", 0.3495, 0.2156, 0.6794], ["N", 0.3083, 0.0594, 0.7555], ["N", 0.5179, 0.6313, 0.7977], ["Si", 0.8595, 0.1597, 0.6351], ["Si", 0.6812, 0.7637, 0.7829], ["O", 0.7755, 0.2887, 0.372], ["H", 0.6247, 0.6354, 0.2485], ["H", 0.4318, 0.9386, 0.1982], ["H", 0.4444, 0.0856, 0.2193], ["H", 0.3902, 0.451, 0.1777], ["H", 0.6313, 0.1041, 0.9076], ["H", 0.1708, 0.1535, 0.8434], ["H", 0.5214, 0.5829, 0.8282], ["H", 0.7339, 0.2739, 0.9198]]}, "structure_after_r2scan": {"lattice_angstrom": [[11.0, 0.0, 0.0], [-5.5, 9.526, 0.0], [0.0, 0.0, 27.943]], "sites_fractional": [["Mo", 0.1365, 0.664, 0.0551], ["S", 0.8047, 0.3325, 0.0005], ["S", 0.8037, 0.3314, 0.1112], ["Mo", 0.3035, 0.9981, 0.0547], ["S", 0.9703, 0.6643, 0.9991], ["S", 0.9706, 0.6651, 0.1111], ["Mo", 0.1357, 0.1633, 0.0542], ["S", 0.8039, 0.8313, 0.9989], ["S", 0.8032, 0.8308, 0.1107], ["Mo", 0.3036, 0.4979, 0.0543], ["S", 0.969, 0.1643, 0.9987], ["S", 0.9699, 0.1631, 0.1106], ["Mo", 0.4703, 0.8311, 0.0546], ["S", 0.1362, 0.4975, 0.999], ["S", 0.1379, 0.4976, 0.111], ["Mo", 0.471, 0.3309, 0.0541], ["S", 0.1366, 0.997, 0.9986], ["S", 0.1369, 0.9982, 0.1106], ["Mo", 0.6369, 0.6644, 0.0546], ["S", 0.3033, 0.3306, 0.9983], ["S", 0.303, 0.3294, 0.1091], ["Mo", 0.8029, 0.9976, 0.0548], ["S", 0.4705, 0.6647, 0.9986], ["S", 0.4704, 0.6646, 0.1104], ["Mo", 0.6368, 0.1639, 0.0553], ["S", 0.3029, 0.8307, 0.999], ["S", 0.3037, 0.8314, 0.1106], ["Mo", 0.8039, 0.4987, 0.0553], ["S", 0.4711, 0.1638, 0.9988], ["S", 0.47, 0.165, 0.1107], ["Mo", 0.9705, 0.8312, 0.0549], ["S", 0.6382, 0.4983, 0.9987], ["S", 0.636, 0.4976, 0.1107], ["Mo", 0.9707, 0.3308, 0.0553], ["S", 0.6366, 0.9978, 0.999], ["S", 0.6363, 0.9966, 0.1109], ["O", 0.4034, 0.3268, 0.4977], ["N", 0.8369, 0.094, 0.4145], ["Mg", 0.4919, 0.5226, 0.7369], ["Mg", 0.3555, 0.6574, 0.7845], ["O", 0.5786, 0.2834, 0.7468], ["Mg", 0.1911, 0.2229, 0.3964], ["O", 0.0499, 0.6341, 0.5161], ["Si", 0.9597, 0.3765, 0.7106], ["O", 0.4879, 0.0778, 0.6574], ["O", 0.798, 0.7274, 0.6363], ["Si", 0.4901, 0.0131, 0.4657], ["Mg", 0.1206, 0.5724, 0.5665], ["Si", 0.9279, 0.7256, 0.7742], ["O", 0.9984, 0.3937, 0.4293], ["Mg", 0.9664, 0.2628, 0.2248], ["Si", 0.7735, 0.6913, 0.691], ["O", 0.5414, 0.9893, 0.5783], ["O", 0.689, 0.7648, 0.7213], ["O", 0.4449, 0.8673, 0.7896], ["O", 0.9134, 0.3932, 0.8446], ["N", 0.6388, 0.6622, 0.2827], ["Si", 0.6841, 0.577, 0.3281], ["O", 0.3478, 0.249, 0.267], ["O", 0.3532, 0.3343, 0.3553], ["O", 0.1241, 0.2368, 0.216], ["Mg", 0.3235, 0.7503, 0.3724], ["Si", 0.1675, 0.4873, 0.4166], ["Si", 0.3512, 0.1681, 0.4834], ["O", 0.2485, 0.6459, 0.4374], ["N", 0.7705, 0.8987, 0.343], ["O", 0.8459, 0.6086, 0.3311], ["O", 0.2212, 0.0554, 0.5173], ["Si", 0.8141, 0.2175, 0.8468], ["Mg", 0.6056, 0.1214, 0.3522], ["Mg", 0.2908, 0.0019, 0.6697], ["O", 0.0936, 0.843, 0.7865], ["O", 0.7423, 0.2027, 0.6278], ["O", 0.2063, 0.8681, 0.3779], ["Mg", 0.8074, 0.3882, 0.3097], ["O", 0.6336, 0.0134, 0.485], ["O", 0.0703, 0.5247, 0.6891], ["O", 0.2181, 0.8057, 0.6943], ["O", 0.4924, 0.1544, 0.4872], ["Si", 0.6094, 0.9821, 0.7793], ["O", 0.2943, 0.1179, 0.4272], ["Si", 0.9122, 0.6376, 0.4947], ["O", 0.2333, 0.394, 0.4384], ["N", 0.4711, 0.0057, 0.406], ["O", 0.5095, 0.6762, 0.6314], ["O", 0.0471, 0.6573, 0.6164], ["O", 0.7062, 0.9165, 0.7976], ["O", 0.9019, 0.7556, 0.5323], ["O", 0.0047, 0.3764, 0.7647], ["N", 0.5021, 0.7621, 0.3421], ["Si", 0.147, 0.6715, 0.6602], ["Mg", 0.2669, 0.846, 0.7651], ["O", 0.0695, 0.0737, 0.7491], ["Mg", 0.6394, 0.8691, 0.6732], ["O", 0.4498, 0.6497, 0.5363], ["Si", 0.4075, 0.2255, 0.7367], ["Si", 0.6507, 0.0711, 0.242], ["O", 0.1334, 0.0539, 0.8352], ["O", 0.379, 0.6125, 0.7132], ["Mg", 0.3985, 0.5344, 0.3409], ["Si", 0.631, 0.7656, 0.3804], ["Si", 0.1025, 0.3903, 0.3172], ["Mg", 0.975, 0.7819, 0.6061], ["O", 0.1606, 0.6255, 0.7996], ["O", 0.2682, 0.6543, 0.6298], ["Si", 0.7412, 0.9769, 0.4563], ["O", 0.6971, 0.7957, 0.5612], ["O", 0.0335, 0.0112, 0.3804], ["Mg", 0.3317, 0.4635, 0.5007], ["O", 0.6452, 0.9204, 0.2572], ["Si", 0.2704, 0.3292, 0.2417], ["Mg", 0.4912, 0.8459, 0.5341], ["O", 0.7803, 0.1519, 0.2063], ["Si", 0.8513, 0.8715, 0.5374], ["O", 0.3637, 0.8797, 0.4926], ["N", 0.6671, 0.5234, 0.7086], ["N", 0.1933, 0.5212, 0.357], ["Si", 0.3483, 0.5789, 0.6566], ["O", 0.6275, 0.9961, 0.7217], ["O", 0.8009, 0.997, 0.6394], ["Si", 0.5566, 0.6476, 0.5766], ["N", 0.007, 0.2329, 0.3519], ["O", 0.5465, 0.4973, 0.578], ["Si", 0.5725, 0.1249, 0.6069], ["O", 0.2408, 0.4107, 0.2861], ["O", 0.6908, 0.1398, 0.8025], ["Si", 0.9111, 0.0457, 0.3662], ["O", 0.9954, 0.242, 0.5987], ["Si", 0.1547, 0.0547, 0.5696], ["O", 0.7668, 0.4982, 0.4983], ["Si", 0.4273, 0.2808, 0.3185], ["O", 0.8023, 0.3573, 0.7081], ["Mg", 0.5965, 0.3839, 0.5306], ["O", 0.8457, 0.9573, 0.492], ["Si", 0.1586, 0.0178, 0.7788], ["Mg", 0.1858, 0.2495, 0.7077], ["Si", 0.9988, 0.4954, 0.8001], ["O", 0.9273, 0.7543, 0.7161], ["Mg", 0.1753, 0.7563, 0.4649], ["N", 0.8366, 0.7819, 0.8049], ["Si", 0.9004, 0.2623, 0.3946], ["N", 0.6153, 0.6074, 0.3771], ["O", 0.9864, 0.3903, 0.2808], ["O", 0.5445, 0.2472, 0.5853], ["N", 0.8803, 0.5465, 0.7761], ["O", 0.9499, 0.2395, 0.6861], ["Mg", 0.4346, 0.326, 0.62], ["O", 0.6734, 0.1728, 0.2879], ["N", 0.4832, 0.0124, 0.2221], ["O", 0.2258, 0.2209, 0.5841], ["O", 0.1911, 0.4379, 0.5525], ["O", 0.5977, 0.3985, 0.314], ["Mg", 0.9869, 0.7886, 0.3784], ["O", 0.409, 0.1314, 0.3403], ["Si", 0.1661, 0.3314, 0.596], ["Mg", 0.6382, 0.1663, 0.7018], ["O", 0.1734, 0.9632, 0.6106], ["Si", 0.3355, 0.0261, 0.3875], ["O", 0.915, 0.1537, 0.846], ["N", 0.2622, 0.4038, 0.6468], ["O", 0.3945, 0.4593, 0.2114], ["O", 0.9799, 0.7228, 0.4447], ["O", 0.9843, 0.9868, 0.5686], ["O", 0.6367, 0.8222, 0.4345], ["Si", 0.7333, 0.4397, 0.7387], ["O", 0.3549, 0.3319, 0.7551], ["Mg", 0.9234, 0.0102, 0.8127], ["N", 0.7066, 0.1936, 0.8939], ["Si", 0.6367, 0.817, 0.2989], ["O", 0.3544, 0.2131, 0.6797], ["N", 0.3156, 0.0583, 0.7561], ["N", 0.5257, 0.6308, 0.7987], ["Si", 0.8642, 0.1584, 0.6353], ["Si", 0.6884, 0.7635, 0.7837], ["O", 0.7816, 0.2881, 0.3717], ["H", 0.6351, 0.6373, 0.2476], ["H", 0.4348, 0.9298, 0.1997], ["H", 0.4466, 0.0795, 0.2178], ["H", 0.3882, 0.4485, 0.1772], ["H", 0.6226, 0.0987, 0.9007], ["H", 0.1789, 0.1515, 0.8441], ["H", 0.5285, 0.5836, 0.8296], ["H", 0.7456, 0.2495, 0.9241]]}, "definitions": "The barrier for holes is the channel's valence edge less the insulator's, and that for electrons is the insulator's conduction edge less the channel's. By our own rule, the glass's valence edge passes over one filled level for every 20 anions, which in oxides usually puts it 0.2 to 0.7 eV under the highest, and with nitrogen can put it further. Its conduction edge passes over up to as many empty levels that are spread over fewer than ten atoms.", "run_times": ["r²SCAN and HSE06 on the channel in our DFT code, 2 runs (3 to 12 atoms): 8 to 30 s each on 16 vCPUs (AMD EPYC, Intel Xeon).", "melt, quench and vibrations of the glass with PET-MAD, 6 runs (123 atoms): 1,501 to 3,233 s each on 4 vCPUs (AMD EPYC, Intel Xeon).", "r²SCAN relaxation of the glass in our DFT code, 6 runs (123 atoms): 155 to 397 s each on 16 vCPUs (AMD EPYC).", "levels of the glass in our DFT code, once with HSE06 and twice with dielectric-dependent PBE0, 6 runs (123 atoms): 202 to 464 s each on 16 vCPUs (AMD EPYC, Intel Xeon).", "melt and quench of the film with PET-MAD, 16 runs (147 atoms): 1,793 to 3,289 s each on 4 vCPUs (AMD EPYC).", "relaxation of the sheet on the film with PET-MAD and D3, 16 runs (183 atoms): 281 to 865 s each on 4 vCPUs (AMD EPYC, Intel Xeon).", "r²SCAN+rVV10 relaxation of the stack in our DFT code, 16 runs (183 atoms): 48 to 114 s each on 16 vCPUs (AMD EPYC)."]}